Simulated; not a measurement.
{"formula": "CsSb4O6Br", "space_group": "P6/mmm", "property": "Mössbauer parameters", "of": {"nucleus": "121Sb"}, "method": {"name": "r²SCAN+rVV10", "program": "dft", "known_error": "In our tests its isomer shifts missed 16 measured ones by 0.5 mm/s on average, and its quadrupole couplings missed 83 measured ones of various elements, three of them Sb's, by 10% in the median."}, "notes": ["The parameters are for atoms at rest. Velocities are for the γ ray of 37.13 keV. The coupling is eQVzz, for the ground level's tabulated quadrupole moment Q of −543 mb (Stone, IAEA, INDC(NDS)-0833, 2021).", "The isomer shift is against InSb, from the density at the nucleus by a straight line that is fitted to the measured shifts of 16 sites. In our tests that line put InSb itself at +0.47 mm/s, and not at zero. How well it ranks similar crystals hasn't been tested.", "Spin–orbit coupling is left out, which can move the gradients at and beside Sb. In our tests it moved some heavy elements' by next to nothing, and Bi's in Bi₂Se₃ by over half.", "The remaining notes are on the crystal's structure and ground state.", "The gap in r²SCAN+rVV10 is typically 20 to 30% too narrow, by our tests."], "values": {"sites": {"Sb": {"isomer_shift_mm_per_s": -2.17, "quadrupole_coupling_mm_per_s": 13.76, "Vzz_1e21_V_per_m2": -31.4, "asymmetry": 0, "Vzz_axis": "along c"}}}, "structure": {"cell": {"a": 5.746, "c": 9.559}, "sites": [["Cs", "1a", 0, 0, 0], ["Sb", "4h", "1/3", "2/3", 0.2943], ["O", "6i", 0.5, 0, 0.1832], ["Br", "1b", 0, 0, 0.5]], "relaxed_in": "r²SCAN+rVV10", "starting_structure": "a calculated one, made by putting other elements into a structure from the Materials Project or the Crystallography Open Database and relaxing it with the learned potential PET-OMat"}, "ground_state": {"method": "r²SCAN+rVV10", "program": "dft", "energy_above_hull_meV_per_atom": 55, "magnetic_order": "none"}, "notes_on_the_results": {"notes": ["By Löwdin's projections, Sb's valence shell holds 1.65 s and 1.98 p electrons, of which the p orbital along the axis of Vzz holds 0.87 electrons, and the two across it 0.56 each on average. These counts move charge from anions to cations, so they compare only between sites with like neighbours, and to about 0.03 electron. In our tests such counts followed large changes of a gradient, but not always those of about 10%. In a few test crystals an s electron was worth about −19 mm/s of shift, and a p electron +1."]}, "run_times": {"this_property": ["r²SCAN+rVV10 single point with electric field gradients (12 atoms, 196 k-points): 22 s on 4 vCPUs (Intel Xeon).", "r²SCAN+rVV10 single point (12 atoms, 196 k-points): 20 s on 4 vCPUs (Intel Xeon).", "Together these used 2.8 vCPU-minutes."]}}